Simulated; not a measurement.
{"formula": "Bi4Se3", "space_group": "R-3m", "property": "phonon spectrum", "method": {"name": "harmonic phonons by finite displacements in r²SCAN+rVV10", "program": "The DFT code for the forces and phonopy 4.13 for the interpolation, with our own scripts for the force constants and sums", "known_error": "In our tests on crystals that r²SCAN makes metals without moments, the entropy at 298 K was typically 2% from the measured one and at worst 13% too low (13 crystals), the highest optical frequency at Γ, without any longitudinal shift, typically 4% and at worst 14% (14), and the zone's boundary wasn't tested."}, "notes": ["The force constants are from frozen waves at 4 distinct wavevectors, on a superlattice that is at least 8 Å across. The softest waves were calculated again with more k-points.", "The electrons are smeared by 0.15 eV, which weakens any anomaly that comes from the Fermi surface.", "The sums over the modes are given whether or not the crystal survives to each temperature, and leave out anharmonicity, thermal expansion and the electrons' part.", "The k-points can move a metal's low modes far: in our tests a denser mesh raised one by half in one metal, and made a large imaginary one real in another.", "An instability that the Fermi surface causes between the calculated wavevectors could be missed, as could a weak one to a uniform strain.", "The Debye temperature is that of a Debye spectrum with the same mean frequency, and can lie far from the usual one, which rests on the sound waves.", "The dispersion's lines are in the reciprocal axes of the conventional cell, and run from Γ up to the wave that doubles the primitive cell. A point with * is interpolated, which is least sure for the lowest branches, and can make a real mode imaginary. On a superlattice under 10 Å across, a low mode with * can be off by half or more, as one was in our test of HfVGe.", "Wavevectors q are in the reciprocal axes of the conventional cell.", "The vibrations are calculated without spin–orbit coupling, which can shift them with such heavy atoms."], "caution": "Some of these results are doubtful; see the notes after them.", "structure": {"cell": {"a": 4.269, "c": 40.78}, "sites": [["Bi", "6c", 0, 0, 0.1456], ["Bi", "6c", 0, 0, 0.2879], ["Se", "3a", 0, 0, 0], ["Se", "6c", 0, 0, 0.4156]], "relaxed_in": "r²SCAN+rVV10", "starting_structure": "a measured one from the Crystallography Open Database"}, "values": {"has_imaginary_modes": false, "highest_frequency_cm-1": 167, "optical_frequencies_at_gamma_cm-1": [24, 24, 35, 40, 40, 68, 81, 81, 110, 110, 126, 126, 131, 134, 134, 142, 155, 167], "frequencies_at_zone_boundary_cm-1": {"q = (0, 0, 3/2)": [15, 15, 20, 20, 23, 25, 40, 40, 69, 84, 84, 110, 110, 126, 126, 129, 134, 134, 151, 159, 167], "q = (1/2, 0, 1/2)": [34, 37, 45, 45, 48, 54, 54, 68, 84, 85, 89, 112, 114, 117, 121, 125, 128, 128, 133, 148, 150], "q = (0, 1/2, 1)": [34, 39, 44, 45, 48, 54, 54, 68, 84, 86, 89, 113, 113, 118, 119, 123, 128, 128, 135, 148, 150]}, "dispersion_cm-1": {"(ζ, 0, 0)": {"ζ = 0": [0, 0, 0, 24, 24, 35, 40, 40, 68, 81, 81, 110, 110, 126, 126, 131, 134, 134, 142, 155, 167], "ζ = 3/8*": [32, 33, 43, 45, 48, 51, 53, 67, 86, 92, 96, 113, 113, 118, 120, 124, 125, 128, 133, 146, 148], "ζ = 3/4*": [23, 29, 36, 42, 44, 45, 51, 60, 78, 100, 103, 112, 117, 117, 120, 121, 127, 131, 135, 149, 152], "ζ = 9/8*": [18, 22, 28, 28, 31, 39, 41, 49, 66, 90, 93, 110, 113, 124, 126, 129, 129, 131, 146, 154, 163], "ζ = 3/2": [34, 39, 44, 45, 48, 54, 54, 68, 84, 86, 89, 113, 113, 118, 119, 123, 128, 128, 135, 148, 150]}, "(ζ, ζ, 0)": {"ζ = 0": [0, 0, 0, 24, 24, 35, 40, 40, 68, 81, 81, 110, 110, 126, 126, 131, 134, 134, 142, 155, 167], "ζ = 1/6*": [25, 34, 39, 41, 46, 50, 52, 65, 80, 103, 106, 113, 113, 118, 119, 124, 126, 127, 129, 145, 148], "ζ = 1/4*": [33, 43, 46, 48, 49, 59, 62, 72, 87, 101, 102, 112, 116, 117, 120, 122, 124, 126, 129, 139, 140], "ζ = 1/3*": [39, 39, 48, 48, 54, 64, 66, 76, 91, 106, 106, 107, 118, 119, 120, 121, 122, 122, 126, 135, 136], "ζ = 1/2": [34, 39, 44, 45, 48, 54, 54, 68, 84, 86, 89, 113, 113, 118, 119, 123, 128, 128, 135, 148, 150]}, "(0, 0, ζ)": {"ζ = 0": [0, 0, 0, 24, 24, 35, 40, 40, 68, 81, 81, 110, 110, 126, 126, 131, 134, 134, 142, 155, 167], "ζ = 3/8*": [5, 5, 7, 23, 23, 34, 40, 40, 68, 81, 81, 110, 110, 126, 126, 130, 134, 134, 144, 155, 167], "ζ = 3/4*": [10, 10, 13, 22, 22, 32, 40, 40, 68, 83, 83, 110, 110, 126, 126, 130, 134, 134, 148, 156, 167], "ζ = 9/8*": [13, 13, 19, 21, 21, 28, 40, 40, 69, 84, 84, 110, 110, 126, 126, 129, 134, 134, 150, 158, 167], "ζ = 3/2": [15, 15, 20, 20, 23, 25, 40, 40, 69, 84, 84, 110, 110, 126, 126, 129, 134, 134, 151, 159, 167]}}, "density_of_states": {"bin_width_cm-1": 10, "percent_of_modes": [0, 1, 4, 8, 13, 8, 4, 2, 4, 4, 5, 15, 18, 5, 7, 2, 0]}, "mean_frequency_cm-1": 91, "mean_frequency_by_element_cm-1": {"Bi": 74, "Se": 114}, "debye_temperature_of_the_mean_frequency_K": 174, "widest_gap_cm-1": 0, "zero_point_energy_meV_per_atom": 16.9, "vibrational_free_energy_meV_per_atom": {"50 K": 15, "100 K": 6, "200 K": -27, "298 K": -72, "600 K": -255, "1000 K": -558}, "vibrational_entropy_J_per_K_mol_atoms": {"50 K": 10.6, "100 K": 23.3, "200 K": 39.1, "298 K": 48.8, "600 K": 66.1, "1000 K": 78.8}, "isochoric_heat_capacity_J_per_K_mol_atoms": {"50 K": 14.6, "100 K": 21.3, "200 K": 23.9, "298 K": 24.5, "600 K": 24.8, "1000 K": 24.9}, "isochoric_specific_heat_at_298_K_J_per_g_K": 0.16, "mean_on_site_force_constant_N_per_m": {"Bi": 85, "Se": 64}, "rms_displacement_along_one_axis_at_298_K_Å": {"Bi": 0.124, "Se": 0.107}, "rms_displacement_along_one_axis_at_0_K_Å": {"Bi": 0.038, "Se": 0.046}, "rms_displacement_by_axis_at_298_K_Å": {"Bi": {"c": 0.14, "perpendicular to c": 0.116}, "Se": {"c": 0.115, "perpendicular to c": 0.103}}}, "measured": ["Measured: standard entropy 391 J/(mol K), or 55.86 J/(K·mol of atoms) (powder, 298 K, EMF of concentration cells).", "Measured: standard entropy 391 J/(mol K) (powder, 298 K, EMF of concentration cells)."], "ground_state": {"method": "r²SCAN+rVV10", "program": "dft", "energy_above_hull_meV_per_atom": 5, "magnetic_order": "none"}, "notes_on_the_results": {"notes": ["The zone's boundary is listed only where a wave doubles the cell. The softest mode there has 73% of its kinetic energy on Bi and 27% on Se, and moves the atoms mostly perpendicular to c. Bi moves furthest.", "The spectrum has no gap wider than 6 cm⁻¹.", "The displacements are rough, since they rest on long waves that slide layers, chains or molecules past one another.", "It's calculated as a metal, without LO–TO splitting, so if the real crystal has a gap, the top of each band of modes may be too low.", "The remaining notes are on the crystal's structure and ground state.", "The ground state's bands, in r²SCAN+rVV10, touch or overlap only slightly, and that functional can close a real gap."]}, "run_times": {"this_property": ["r²SCAN+rVV10 single point, 34 runs: from 12 s (7 atoms, 1,024 k-points) to 4.9 min (14 atoms, 392 k-points) on 16 vCPUs, summing to 70 min.", "phonopy, phonon spectrum and thermal properties from given force constants (7 atoms): 2 s on 4 vCPUs (AMD EPYC).", "phonopy, phonon density of states from given force constants (7 atoms): 2 s on 4 vCPUs (AMD EPYC).", "phonopy, phonon dispersion from given force constants (7 atoms): 2 s on 4 vCPUs (AMD EPYC).", "Together these used 19 vCPU-hours."]}}